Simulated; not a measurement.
{"formula": "CdF2", "space_group": "Fm-3m", "property": "the electronic permittivity and Born charges in a chosen functional, on the same structure", "method": {"name": "the electrons' response, starting from the crystal as relaxed in r²SCAN", "program": "our DFT code", "settings": {"functional": "r2scan"}, "run_in": "r²SCAN", "as_run": ["Our DFT code calculated the response to a field by perturbation theory in r²SCAN, on the structure from r²SCAN."], "by_quantity": ["birefringence: r²SCAN, on the structure from r²SCAN, of the electrons alone, at long wavelengths; in size", "electronic permittivity: r²SCAN, on the structure from r²SCAN", "refractive index: r²SCAN, on the structure from r²SCAN, of the electrons alone, at long wavelengths"], "in_general": "Perturbation theory in the chosen functional, with no U, gives the electrons' response to a uniform field, with local fields and exchange and correlation. The structure and magnetic order stay the ground state's, so a difference between functionals is the electrons' alone. Against about 20 crystals' measurements, the mean permittivity in PBEsol was typically 10% high, in r²SCAN 4% high and in HSE06 2% off, more at narrow gaps. Our DFT code, or in a repeat VASP, gives the permittivity and the Born charges, and our own scripts impose the crystal's symmetry and the charges' sum rule, and take square roots for the indices."}, "notes": ["Our DFT code calculated the response to a field by perturbation theory in r²SCAN, on the structure from r²SCAN."], "structure": {"cell": {"a": 5.388}, "sites": [["Cd", "4a", 0, 0, 0], ["F", "8c", 0.25, 0.25, 0.25]], "relaxed_in": "r²SCAN", "starting_structure": "a measured one from the Crystallography Open Database"}, "values": {"electronic_permittivity_in_r²SCAN": 2.65, "refractive_index_in_r²SCAN": 1.627, "birefringence_in_r²SCAN": 0}, "notes_on_the_results": {"notes": ["Electronic permittivity ε∞, with the ions held: 2.65. Well below the gap and above the vibrations, the mean gives a refractive index of 1.627.", "Born charges in e, as means over directions: Cd +2.44, F −1.22."]}, "run_times": {"this_calculation": ["Our DFT code, r²SCAN single point (3 atoms, 6×6×6 k-mesh): 2 s on 4 vCPUs (Intel Xeon).", "Our DFT code, r²SCAN DFPT permittivity and Born charges with their ground state (3 atoms, 6×6×6 k-mesh, 6×6×6 k-mesh for the field's response in a reduced basis): 19 s on 4 vCPUs (Intel Xeon).", "Together these used 84 vCPU-seconds."]}}